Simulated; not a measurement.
{"film": "amorphous InGaZnO₄ (cooled at 3 K/ps)", "defect": "an added O₂ molecule", "series": "O₂ molecules in amorphous InGaZnO₄ (cooled at 3 K/ps), from site to site", "method": "Plane-wave PAW DFT in our DFT code, at the one k-point (¼, ¼, ¼) and at the film's own fixed lattice. r²SCAN found the structures, with the middle of a smooth cutoff at 330 eV in the searches and then at 540 eV. HSE06, DD-PBE0 and HISS are single points at those structures, at 510 eV. DD-PBE0 has 1/ε∞ = 0.275 of exact exchange, by the film's calculated ε∞, and HISS is a double range-separated hybrid. An even number of electrons was relaxed without spin, and then tested for a lower magnetic state in r²SCAN, but not in the hybrids. \"HSE06, relaxed\" is no single point, but has each structure converged again in HSE06. At each charge DFT relaxed starting structures about the site. Where a first round of those gave a form of the wanted sort, with an even number of electrons, a learned potential proposed more. The lowest form of that sort was taken, which needn't be the lowest in the cell. Where hops were searched, it then settled, step by step, into any lower minimum that it reaches with its charge kept, either over less than 0.2 eV or, if that minimum is no hop away, by a way no higher than its lowest hop. The film wasn't annealed about it. The two added O stay bonded: as a molecule at 0, a superoxide at −1 and a peroxide at −2. Unlike other even forms, the molecule was relaxed with spin, as a triplet, and has to keep at least 1.4 of its spin of 2 on its own atoms. Two separate added O may lie lower, and so may the charge −4, as two oxide ions. The first starts lay within about 3.5 Å of the chosen O, and were followed wherever they relaxed to. No dispersion correction was added, which would lower a molecule's energy in the film. Its turning and rattling are treated as harmonic vibrations, which is crude in a wide void. A formation energy has the Fermi level at the same method's conduction edge, counts O from ½O₂ at rest, and has Kumagai and Oba's correction for a charge's images. A level (q/q′) is the Fermi level at which those charges' lowest forms tie. Unless they say otherwise, levels are counted from the same method's conduction edge in the perfect cell, with its atoms at rest, so a positive one is in the band. The valence edge is that cell's highest filled level, and a level under it means that the holes would rather be in the band. Two charges' forms may lie at different places, and what is calculated from both then includes the energy of that move. The edges are from a 2×2×2 mesh through Γ. Electrons that spread over more than a quarter of the atoms are the band's, and give no value. Atoms' charges and spins, lengths and harmonic wavenumbers are r²SCAN's, the last with all but the defect's own atoms held. A free energy adds the ideal gases, those atoms' modes and an O₂'s spin states, less the chosen O's three modes for each O of the film that those atoms include or replace, and no other change in the film's vibrations or edges. To see whether the glass itself had relaxed, each of r²SCAN's forms was undone and relaxed, which can miss a gain. A form one hop away wasn't, and may include one. It's the end of a hop that was recorded, and others may end lower. In, Ga and Zn count as bonded to O, F or N within 2.65, 2.35 and 2.5 Å, and to Cl within 0.35 more. Two anions are bonded within 2.1 Å, or 2.3 with Cl. A metal's count of O leaves out an added O₂. Its bond to O is broken or made if it passes that length by 0.15 Å on both sides. Coordinates are in Å from the middle of the defect's anions, or from the O that has most of a lone hole, as are a form's distances to the chosen site and to other forms. The film's change leaves out any atom that is added or taken out, with its bonds.", "film's_making": "The film is modelled by 8 cubic, periodic and stoichiometric cells of 168 atoms, with no surface and no hydrogen of their own. A learned potential cooled each from a melt, at 3 K/ps from 1,900 to 700 K, at no pressure. r²SCAN relaxed the cells to zero pressure, though a cube keeps a shear stress of about 1 GPa, and aged them: it put a vacancy (neutral, and +2) or a proton at each O, or a hydride beside each metal atom, relaxed, undid that and relaxed again, and kept any form that was over 0.04 eV lower with no O–O or metal–metal bond. A wider search can still find lower ones. A sputtered or ALD film isn't made so, and its structure may differ.", "known_errors": "At 30 sites of ten such defects in three compositions, r²SCAN's search was repeated with up to twice the starts and other random shakes. Of their 55 forms, 51 kept their energy within 0.05 eV. The other four differed by 0.3 to 0.5 eV (20 to 35% of r²SCAN's mean gap), two each way, so a search can miss a lower form. In cells four times as large, relaxed again in r²SCAN at the lower cutoff and with no new search, 55 formation energies moved by 0.13 eV, and 39 levels by 0.12 (root mean squares; both about 9% of that gap). Those of charged added O, of two holes and of two trapped electrons moved by up to 0.5. At the same structures, 16 r²SCAN levels differed in VASP by 0.04 eV, and 47 formation energies by 0.08 (root mean squares; 3 and 6% of that gap). From each method's conduction edge, 27 two-electron levels of added O, and of N, F or Cl in an O's place, lay on average 0.60 eV higher in r²SCAN than in the RPA with G₀W₀'s edge, and 0.42 higher in HSE06 (20 and 14% of G₀W₀'s gap). DD-PBE0's and HISS's differed from the RPA's by 2 and 4% of it (root mean squares).", "lab_check": "No energy or level of this defect in an amorphous film was compared with a measurement, so those and their trends with composition are unchecked. We found no sound measured energy of a peroxide of In, Ga or Zn. In crystals, the enthalpies of making Li₂O₂, SrO₂ and BaO₂ from their metals' oxides and O₂ were compared with measured ones, at 298 K and with r²SCAN's harmonic modes. HSE06's were too high by 0.29 eV for each added O (a root mean square; 49% of their size), which misses our bar of 0.2 eV, DD-PBE0's by 49%, HISS's by 41% and r²SCAN's by 27%. HSE06's changes between metals were off by 17% of the measured changes, within our bar of 50%. HSE06's gap of amorphous InGaZnO₄ is 21% under measured ones, and DD-PBE0's and HISS's are 8 to 9% over.", "cell": {"atoms": "In24 Ga24 Zn24 O96", "side_Å": 12.76, "film's_density_g/cm³": 5.88}, "site": "cell 4, site 124, an O that was chosen beside its cell's widest void", "cell's_gap_eV": {"r²SCAN": 1.55, "HSE06": 2.65, "DD-PBE0": 3.59, "HISS": 3.59, "HSE06, relaxed": 2.69}, "calculated_static_permittivity_in_the_correction": 12.8, "charges": [{"charge": "0", "starting_structures": "28, of which 4 shared their charge with a band, or had another spin on the molecule", "it_is": "a triplet O₂ molecule", "bonds": ["O–O at 1.210 Å"], "its_anions": [{"atom": "O", "its_metals_(and_how_many_O_each_has)": "none", "Bader_charge_e": -0.06, "spin": 0.9}, {"atom": "O", "its_metals_(and_how_many_O_each_has)": "none", "Bader_charge_e": -0.06, "spin": 0.92}], "from_the_chosen_site_Å": 2.5, "film's_change": {"furthest_move": "O by 0.38 Å", "bonds_made": "1 Zn–O"}, "its_own_atoms'_wavenumbers_cm⁻¹": [1541, 247, 200, 155, 146, 104], "formation_energy_eV": {"r²SCAN": 0.67, "HSE06": 1.14, "DD-PBE0": 1.12, "HISS": 1.08, "HSE06, relaxed": 1.13}, "to_add_for_a_free_energy_eV": {"against": "0.2 bar of O₂", "100 °C": 0.65, "250 °C": 0.88}}, {"charge": "−1", "starting_structures": "14", "it_is": "a superoxide ion", "bonds": ["O–O at 1.323 Å"], "its_anions": [{"atom": "O", "its_metals_(and_how_many_O_each_has)": "Zn at 2.13 Å (3 O)", "Bader_charge_e": -0.39, "spin": 0.47}, {"atom": "O", "its_metals_(and_how_many_O_each_has)": "Zn at 2.11 Å (4 O)", "Bader_charge_e": -0.4, "spin": 0.47}], "from_the_chosen_site_Å": 2.46, "film's_change": {"furthest_move": "O by 0.59 Å", "move_over_0.5_Å": "2 O", "bonds_broken": "1 Zn–O", "bonds_made": "3 Zn–O"}, "atoms_within_3.5_Å_xyz": "O -0.41 0.51 0.13; O 0.41 -0.51 -0.13; Zn -1.40 0.95 -1.70; Zn 1.46 -1.10 1.60; O 1.83 1.94 -0.58; O -0.13 -0.82 2.64; O 0.08 0.20 -2.78; Zn -0.62 1.05 2.56; O -2.43 -0.71 -1.44; Zn 0.09 -1.70 -2.48; Ga 1.46 1.30 -2.30; O -1.80 -2.45 0.82; O 1.20 -2.88 0.48; O -1.70 2.37 1.60; Ga -3.06 -1.31 0.14; Zn 1.21 3.13 0.72; O 3.19 -0.27 1.28", "its_own_atoms'_wavenumbers_cm⁻¹": [1189, 440, 313, 196, 185, 166], "highest_filled_Kohn–Sham_level,_where_it's_over_the_valence_edge_and_lies_at_the_defect,_from_the_conduction_edge_eV": {"r²SCAN": -0.47, "HSE06": -1.67, "DD-PBE0": -2.63, "HISS": -2.72, "HSE06, relaxed": -1.54}, "formation_energy_eV": {"r²SCAN": 0.5, "HSE06": 0.76, "DD-PBE0": 0.34, "HISS": 0.26, "HSE06, relaxed": 0.72}, "of_which_the_images'_correction_in_r²SCAN_eV": 0.08, "to_add_for_a_free_energy_eV": {"against": "0.2 bar of O₂", "100 °C": 0.7}}, {"charge": "−2", "starting_structures": "40", "it_is": "a peroxide ion", "bonds": ["O–O at 1.497 Å"], "its_anions": [{"atom": "O", "its_metals_(and_how_many_O_each_has)": "Zn at 1.95 Å (3 O), Zn at 2.11 Å (4 O)", "Bader_charge_e": -0.72}, {"atom": "O", "its_metals_(and_how_many_O_each_has)": "Ga at 1.96 Å (4 O), Zn at 2.09 Å (4 O)", "Bader_charge_e": -0.71}], "from_the_chosen_site_Å": 3.12, "film's_change": {"furthest_move": "O by 1.21 Å", "move_over_0.5_Å": "3 O and 3 Zn", "bonds_broken": "3 Zn–O", "bonds_made": "1 Ga–O and 4 Zn–O"}, "its_own_atoms'_wavenumbers_cm⁻¹": [864, 529, 437, 363, 216, 176], "highest_filled_Kohn–Sham_level,_where_it's_over_the_valence_edge_and_lies_at_the_defect,_from_the_conduction_edge_eV": {"r²SCAN": -0.54, "HSE06": -1.7, "DD-PBE0": -2.66, "HISS": -2.69, "HSE06, relaxed": -1.63}, "formation_energy_eV": {"r²SCAN": 0.54, "HSE06": 0.63, "DD-PBE0": -0.18, "HISS": -0.27, "HSE06, relaxed": 0.56}, "of_which_the_images'_correction_in_r²SCAN_eV": 0.33, "to_add_for_a_free_energy_eV": {"against": "0.2 bar of O₂"}}], "between_the_charges'_forms_in_r²SCAN_Å": {"0 and −1": 0.3, "0 and −2": 0.8, "−1 and −2": 0.7}, "levels_from_the_conduction_edge_eV": {"(0/−2)": {"r²SCAN": -0.07, "HSE06": -0.26, "DD-PBE0": -0.65, "HISS": -0.68, "HSE06, relaxed": -0.28}, "(0/−1)": {"r²SCAN": -0.17, "HSE06": -0.38, "DD-PBE0": -0.78, "HISS": -0.82, "HSE06, relaxed": -0.41}, "(−1/−2)": {"r²SCAN": 0.04, "HSE06": -0.13, "DD-PBE0": -0.53, "HISS": -0.53, "HSE06, relaxed": -0.16}}, "correlation_energy_U,_the_second_electron's_level_less_the_first's_eV": {"r²SCAN": 0.2, "HSE06": 0.25, "DD-PBE0": 0.25, "HISS": 0.29, "HSE06, relaxed": 0.25}, "stablest_of_these_charges_at_the_conduction_edge,_before_any_hop": {"r²SCAN": "−1", "HSE06": "−2", "DD-PBE0": "−2", "HISS": "−2", "HSE06, relaxed": "−2"}, "those_methods_agree_on_it": false, "notes": ["At charge −1, the film doesn't go back once the defect is undone, but in r²SCAN stays 0.06 eV over where it began.", "At charge −2, the film doesn't go back once the defect is undone, but in r²SCAN stays 0.06 eV over where it began."], "note_on_the_runs": "A run of rough relaxations has up to four, with the time of all and the steps of the longest.", "run_times": ["rough r²SCAN relaxations of a search, in our DFT code, 8 runs (168 to 170 atoms): 49 to 2,597 s each on 8 vCPUs (AMD EPYC, Intel Xeon).", "rough r²SCAN relaxations of a search, in our DFT code, 29 runs (168 to 170 atoms): 84 to 2,484 s each on 4 vCPUs (AMD EPYC, Intel Xeon).", "relaxations with a learned potential, and not DFT, 2 runs (170 atoms): 6 to 8 s each on one shared H100.", "r²SCAN relaxation and single point, in our DFT code (170 atoms): 571 s on 16 vCPUs (AMD EPYC).", "single points in HSE06, DD-PBE0, HISS, with the search for lower states, in our DFT code, 3 runs (170 atoms): 42 to 127 s each on one H100.", "HSE06 relaxation and single point, in our DFT code, 3 runs (170 atoms): 25 to 65 s each on one H100.", "r²SCAN force constants by finite differences, in our DFT code, 4 runs (168 to 170 atoms): 194 to 1,930 s each on 8 vCPUs (AMD EPYC, Intel Xeon).", "r²SCAN relaxation and single point, in our DFT code, 5 runs (168 to 170 atoms): 200 to 715 s each on 8 vCPUs (AMD EPYC, Intel Xeon).", "the molecule O₂ in each method, in our DFT code (2 atoms): 256 s on 8 vCPUs (AMD EPYC).", "single points in HSE06, DD-PBE0, HISS, with the search for lower states, in our DFT code (168 atoms): 43 s on one H200.", "HSE06 relaxation and single point, in our DFT code (168 atoms): 19 s on one H200.", "single points in r²SCAN, HSE06, DD-PBE0, HISS, with the search for lower states, in our DFT code (168 atoms): 173 s on one H200.", "single points in HSE06, with the search for lower states, in our DFT code (168 atoms): 38 s on one H200."]}